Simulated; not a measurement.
{"formula": "PbNiPuO6", "space_group": "P-31c", "property": "relaxed structure and formation energy", "method": {"name": "r²SCAN+U (U = 2.4 eV on Ni)", "program": "dft", "known_error": "On oxides and halides with a U in our tests, it missed measured formation enthalpies by 0.03 eV per atom and volumes by 1% on average."}, "notes": ["A learned potential took the relaxation's first steps, and DFT finished it. No distortion of lower symmetry was looked for, except any that an order of spins or orbitals brings, so the crystal may be unstable against one.", "The values with spin–orbit coupling rest on a further run, with no atom moved and the spins started along c. All the others leave it out. With Pa to Cm we haven't tested the coupling's effect on the formation energy against measurement, and it can differ much between functionals and between programs.", "The hull is built from a list of measured and predicted phases of these elements, in the same method. Most of those were relaxed by a learned potential and then loosely by DFT, which in a few left the potential's cell as it was.", "The energies of the metals with a U, and of O₂, F₂ and Cl₂, each have a shift that is fitted to measured formation enthalpies.", "The density takes Pu's mass number as 244.", "The states at the Fermi level are averaged over about 0.1 eV.", "Our list of phases has no other structure of this formula, so none was compared.", "A partly filled 5f shell has several states in r²SCAN, and a calculation can end in one that is up to 0.1 eV per atom above the lowest, with another gap and another ranking of the magnetic orders.", "The moments on plutonium are the spins alone, without the orbital moment, which opposes the spin and is usually as large or larger. The real moments on plutonium, and their order, may be quite different, or they may vanish.", "Plutonium has no stable isotope, so this crystal is radioactive.", "r²SCAN+U can choose the wrong magnetic order, or give one to a crystal that really has none."], "caution": "Some of these results are doubtful; see the notes after them.", "structure": {"cell": {"a": 5.269, "c": 9.901}, "sites": [["Pb", "2b", 0, 0, 0], ["Ni", "2c", "1/3", "2/3", 0.25], ["Pu", "2d", "2/3", "1/3", 0.25], ["O", "12i", 0.0053, 0.358, 0.638]], "relaxed_in": "r²SCAN+U (U = 2.4 eV on Ni)", "before_relaxation": {"source": "a calculated one from the Alexandria database", "space_group": "P-31c", "cell": {"a": 5.34, "c": 10.039}, "sites": [["Pb", "2b", 0, 0, 0], ["Ni", "2c", "1/3", "2/3", 0.25], ["Pu", "2d", "2/3", "1/3", 0.25], ["O", "12i", 0.0083, 0.3616, 0.6388]]}}, "values": {"formation_energy_eV_per_atom": -1.775, "energy_above_hull_meV_per_atom": 91, "band_gap_eV": 0.0, "states_at_fermi_level_per_eV_per_atom": 0.21, "unenhanced_sommerfeld_coefficient_mJ_per_K2_per_mol_of_atoms": 0.51, "density_g_per_cm3": 8.45, "volume_Å3_per_atom": 13.23, "magnetic_order": "antiferromagnetic", "kind_of_order_is_decided_in_this_method": false, "net_moment_μB_per_formula_unit": 0.0, "formation_energy_with_spin_orbit_eV_per_atom": -1.81, "band_gap_with_spin_orbit_eV": 0.0, "states_at_fermi_level_with_spin_orbit_per_eV_per_atom": 0.2, "dimensions_of_bonding": 3, "is_polar": false, "nearest_neighbours_Å": {"Pu–O": 2.01, "Ni–O": 2.05, "Pb–O": 2.32}, "neighbours": {"Pb": "6 O at 2.32 Å [PbO₆ octahedron]", "Ni": "6 O at 2.05 Å [NiO₆ octahedron, angles 82 to 93°]", "Pu": "6 O at 2.01 Å [PuO₆ octahedron, angles 84 to 93°]", "O": "1 Pu at 2.01 Å, 1 Ni at 2.05 Å and 1 Pb at 2.32 Å"}, "shortest_distances_of_other_pairs_Å": {"Ni–Pu": 3.04, "Pb–Ni": 3.92, "Pb–Pu": 3.92}, "lowest_mixture_of_other_formulas": [{"formula": "PbNiO3", "space_group": "R3c", "share_of_atoms": 0.556, "formation_energy_eV_per_atom": -1.15, "structure_is_from": "the Materials Project"}, {"formula": "PuO2", "space_group": "Fm-3m", "share_of_atoms": 0.333, "formation_energy_eV_per_atom": -3.679, "structure_is_from": "the Materials Project"}, {"formula": "O2", "share_of_atoms": 0.111}], "energy_above_that_mixture_meV_per_atom": 91}, "notes_on_the_results": {"notes": ["Through its 6 O, Pb shares corners with 6 Ni and 6 Pu. Through its 6 O, Ni shares edges with 3 Pu, and corners with 6 Pb. Through its 6 O, Pu shares edges with 3 Ni, and corners with 6 Pb.", "The formation energy is relative to fcc Pb, Ni's fitted energy, distorted δ-Pu (not its usual form, antiferromagnetic in r²SCAN, unlike the real metal) and O₂'s fitted energy.", "The magnetic order is undecided, since the lowest states are too close to rank with confidence.", "Occupations of the d shells' natural orbitals, out of 1 for each spin, with U = 2.4 eV on Ni: Ni, majority 0.99 × 3, 0.97 × 2 and minority 0.99 × 3, 0.17 × 2.", "The electrons with a U may settle in several states, and this is the lowest that a search found in this cell.", "It has no gap, as the valence and conduction bands overlap, by at least 0.33 eV. r²SCAN puts the filled 5f levels of plutonium too high and the empty ones too low, which can close a gap.", "With spin–orbit coupling it has no gap, as the valence and conduction bands overlap by at least 0.21 eV. Without it there is none, as they overlap by at least 0.33 eV. The two overlaps come from different k-points, so a change in them needn't all be the coupling's.", "The crystal comes out as a metal with its U, which suits insulators: a U favours moments, and an order of charges or orbitals that would open a gap can be missed."]}, "run_times": {"relaxation_and_ground_state": ["The learned potential PET-OMat, first guess at the structure, which DFT may not use (18 atoms): 9 s on 4 vCPUs (AMD EPYC).", "r²SCAN+U single point, 13 runs (18 atoms): from 23 s (32 k-points, spin-polarised, light settings) to 77 s (75 k-points, spin-polarised, light settings) on 4 vCPUs, summing to 9.7 min.", "r²SCAN+U single point, 25 runs (spin-polarised): from 19 s (18 atoms, 75 k-points, light settings) to 2.3 min (36 atoms, 48 k-points, light settings) on 16 vCPUs, summing to 23 min.", "r²SCAN+U search for the lowest filling of the orbitals, 2 runs (18 atoms, 12 k-points, spin-polarised, light settings): 25 to 97 s each on 4 vCPUs (Intel Xeon).", "r²SCAN+U relaxation, 3 runs (18 atoms, 196 k-points, spin-polarised, 5 steps): 66 s to 1.9 min each on 16 vCPUs (AMD EPYC), summing to 4.3 min.", "r²SCAN+U single point with band energies, 3 runs (18 atoms, 500 k-points, spin-polarised): from 73 s (bands at 15 k-points) to 3.1 min (bands at 409 k-points) on 16 vCPUs, summing to 6.6 min.", "r²SCAN+U single point with density of states (18 atoms, 75 k-points, 600-point k-mesh for the density of states, spin-polarised): 37 s on 16 vCPUs (AMD EPYC).", "r²SCAN+U+SOC single point with density of states (18 atoms, 75 k-points, 600-point k-mesh for the density of states): 5.6 min on 16 vCPUs (AMD EPYC).", "r²SCAN+U+SOC single point with band energies (18 atoms, 75 k-points, bands at 11 k-points): 1.7 min on 16 vCPUs (AMD EPYC).", "Together these used 12 vCPU-hours."]}}